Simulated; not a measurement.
{"formula": "Sm3Co2Ge4", "space_group": "C2/m", "property": "orbital make-up of the electronic states", "method": {"name": "r²SCAN, with Löwdin's projections of the states", "program": "our DFT code", "known_error": "In our tests on 61 crystals, our DFT code and VASP agreed within 0.05 eV on a centre and 1 point on a share nine times in ten, but another choice of orbitals often changes a share by 10 to 60% of itself, and typically moves a centre by 0.1 eV, or by 0.3 for an early metal's d and 0.7 for a metal's p."}, "notes": ["Our DFT code projects the states on free atoms' orbitals, made orthogonal by Löwdin's method, and our own script averages over energy, so counts and shares are approximate.", "A shell's centre is the mean energy of the middle 80% of its filled states, over all its element's atoms, and its marks are the means around their 10% and 90% points. Its count includes its share of the bonds, so a formally empty shell has one too.", "Energies are from the Fermi level, and states are counted down to −12 eV, or −17 for Sm 5d, Ge 4s and Ge 4p. A shell may have gaps between its marks, so its centre is a mean and needn't be a level. Weight in a distant band can pull a mark far out, and the centre too.", "Densities of states are of both spins, and are converged to about 5%, except beside narrow peaks and in dips. Those at the Fermi level are averaged over about 0.1 eV, so beside a steep edge they take in its tail.", "The rest of the states lies in shells that aren't named, such as most elements' outer s, or in no orbital, as between the atoms. Most metals' empty p shells aren't projected on, so their neighbours' counts and shares take in part of that weight.", "The d shell of Sm is wide enough to take in part of the neighbours' states, so its weight in the filled states and at the Fermi level can be too high.", "The remaining notes are on the crystal's structure and ground state.", "Sm is calculated as trivalent, with its 4f electrons held in the core, so their moment and levels are left out. Its PAW file is pslibrary's, regenerated with an added f projector that was set by agreement with VASP.", "r²SCAN puts the magnetic metals Cr, Fe and Co too low in energy beside many of their compounds, so one that has been made can seem unstable, most of all where that element is among its competing phases.", "A non-collinear magnetic order, of which none was calculated, may be lower.", "r²SCAN can give a metal moments that are too large, or that the real one lacks, and can choose the wrong order."], "caution": "The crystal's structure or ground state is in some doubt; see the notes after the results.", "structure": {"cell": {"a": 10.876, "b": 4.194, "c": 8.18, "beta": 107.94}, "sites": [["Sm", "2a", 0, 0, 0], ["Sm", "4i", 0.3774, 0, 0.3096], ["Co", "4i", 0.3087, 0, 0.6352], ["Ge", "4i", 0.1031, 0, 0.399], ["Ge", "4i", 0.2882, 0, 0.9203]], "relaxed_in": "r²SCAN", "starting_structure": "a calculated one from the Materials Project"}, "values": {"filled_shells": {"Sm 5d": {"electrons_per_atom": 2.3, "centre_eV": -2.45, "lower_mark_eV": -7.8, "upper_mark_eV": -0.4}, "Co 3d": {"electrons_per_atom": 7.8, "centre_eV": -2.12, "lower_mark_eV": -3.6, "upper_mark_eV": -0.7}, "Ge 4s": {"electrons_per_atom": 1.4, "centre_eV": -8.81, "lower_mark_eV": -10.3, "upper_mark_eV": -5.1}, "Ge 4p": {"electrons_per_atom": 2.9, "centre_eV": -2.83, "lower_mark_eV": -5.2, "upper_mark_eV": -1.0}}, "states_at_the_fermi_level_per_eV_per_atom": 0.46, "mean_states_per_eV_per_atom_in_ranges_from_the_fermi_level": {"−1.5 to 0 eV": 0.75, "−0.3 to 0 eV": 0.57, "0 to 0.3 eV": 0.42, "0 to 1.5 eV": 0.51}, "shares_at_the_fermi_level_percent": {"Sm 5d": 40, "Co 3d": 35, "Ge 4p": 19, "Ge 4s": 2, "the rest": 5}, "states_at_the_fermi_level_per_eV_per_atom_of_its_element": {"Sm 5d": 0.55, "Co 3d": 0.72, "Ge 4s": 0.02, "Ge 4p": 0.19}}, "ground_state": {"method": "r²SCAN", "program": "our DFT code", "energy_above_hull_meV_per_atom": 27, "magnetic_order_without_4f_moments": "antiferromagnetic"}, "notes_on_the_results": {"notes": ["Within 1.5 eV of the Fermi level the density of states, per eV and atom and averaged over about 0.1 eV, is highest (1.09) at the lower end of that range. Within 1.5 eV of the Fermi level it is lowest (0.33) at the upper end of that range.", "The remaining notes are on the crystal's structure and ground state.", "In its magnetic order, a distortion shifts atoms by up to 0.01 Å, which is averaged out in the structure that is given."]}, "run_times": {"this_property": ["Our DFT code, r²SCAN single point with density of states (18 atoms, 175 k-points, 1,053-point k-mesh for the density of states, spin-polarised): 7.9 min on 16 vCPUs (AMD EPYC)."]}}